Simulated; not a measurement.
{"film": "Rh", "face": "Rh(211)", "precursor": "Rh(acac)3", "co_reactants": ["HCOOH"], "abbreviations": {"Hacac": "acetylacetone (enol), C5H8O2", "acac": "acetylacetonate, C5H7O2"}, "about": "A calculated cycle of thermal atomic layer deposition (ALD), in growth on one face of the film itself, so it says nothing of nucleation on another material. Its values are calculated, and use a measurement only where they say so. The precursor and the process may never have been tried, and volatility wasn't calculated. * marks an adsorbed species, (g) a gas and (s) a solid. Formulas show which atoms are joined, and no multiple bonds.", "caveat": "In rev-vdW-DF2's tests of this slab with Cl, CO and an adatom, a finer k-mesh than the energies' moved an energy of adsorption by up to 0.02 eV (1.3%), a wider cell (where the site was the same) by 0.006 eV (0.4%), and more held layers by 0.03 eV (1.7%), where the percentages are of those energies' mean size. The clean slab has no moment in rev-vdW-DF2, but r²SCAN+rVV10 has a magnetic state that is 2 meV an atom lower, which isn't used.", "series": ["Thermal ALD on Rh(211) with HCOOH, in which the metal's precursor changes", "Thermal ALD on Rh(211) from Rh(acac)3, in which the co-reactant changes", "Thermal ALD from Rh(acac)3 and HCOOH, in which the film or its face changes"], "conditions": "Rh(acac)3 at 10 Pa for 2 s, then HCOOH at 100 Pa for 10 s, each followed by 5 s in vacuum.", "method": {"slab": "The slab was cut from the crystal at rev-vdW-DF2's lattice (a = 3.811 Å), and is 8.4 Å thick, with its lowest 50% of atoms held. It has (111) terraces three atoms wide, between (100) steps.", "dft": "Plane-wave PAW DFT in our DFT code. Each adsorbed fragment and each step was calculated alone on a slab about 11 to 14 Å wide. Learned potentials proposed poses and paths, and rev-vdW-DF2 gave the structures and the adsorbates' harmonic vibrations. r²SCAN+rVV10, optB88-vdW and RPBE are single points on those. optB88-vdW is close kin to rev-vdW-DF2, so their agreement shows little. RPBE has no dispersion, and can leave a molecule unbound on those structures, which acts as a false barrier to its landing, so its kinetics means little for bulky precursors. r²SCAN+rVV10 would make this slab a magnet, so for states with a moment it ran without spin, and rev-vdW-DF2's change with spin was added. ", "network": "The steps were listed by rule: the loss of each ligand, the scissions of small fragments, chosen transfers of H and of ligands, and the ways to volatile products. A step outside that list may be faster. A metal complex or silane that any of our cycles doses is taken only in the pose in which it lands, even where a step makes it on the face. Some have a form that is lower by 0.2 to about 2 eV, so such a step can be far too slow. A larger ligand breaks down only by the one or two routes that a rough search with the learned potential PET-MAD found easiest, and takes H in one order. That choice matters: for one Ru precursor, adding other cycles' carbon fragments cut the growth 7 to 600 times, and the precursor's own deposition thousands of times.", "rates": "Harmonic transition-state theory, on the adsorbates' own modes less a saddle's lowest, with those under 50 cm⁻¹ raised to that, and ideal gases with their full entropy. There's no tunnelling, and equivalent paths count once. Diffusion and a molecule's landing in its adsorbed state are assumed to have no barrier. An atom joins or leaves a solid, with no barrier, as a bare adatom. On a flat face a lone one usually lies well above the solid, so the last ligand may leave more easily at a real step or island. A metal atom can also do so with one of the face's O, as at a kink, and in a further run with one halogen. Either can give etching, which may or may not be real. Where DFT's layers of a compound film's own elements, or of Al or Zn, gather into islands, atoms also pass straight between those and the solids, which can speed etching as well as growth, though a step's values are a lone adatom's. Other atoms first have to leave theirs.", "simulation": "Our own mean-field rate equations, with 15 sites a nm² and nothing fitted to measurements, ran from the clean face for up to 100 cycles. Residues can go on building up for thousands, so even a growth that isn't marked as still changing may later fall, or stop. By-products never return, one with a metal, Si or B but no C or H leaves no faster than its vapour pressure in that functional allows (where it isn't also a reactant, and the calculated solids and 100 Pa of O2 can make it up; RPBE's is often many powers of ten above the others', and can give false etching), and the face keeps its structure. In a cycle, residues stay on top and block the face, and a solid that their chemical potentials favour is only noted. The precursor was also run by itself, on the steps that all its cycles on this face share, and once more with its metal's carbides, nitrides, oxides and phosphides free to grow and one atomic layer of the film within reach. Any carbon of its own can also become graphite, with no barrier, in a third such run, and in no other. In those three its own O, and its N except on a nitride, are crowded as its other fragments are. No other solid has a surface of its own, so the model can miss the growth of an oxide that ends a real window. The cycles ended sooner only where they repeated exactly, or were very slow to integrate. Any others are marked as still changing if their deposit varied by over 5% plus 0.005 atoms a nm² in the last 30, unless they swing. A swing's mean can depend on the time steps. Bare foreign adatoms that are under 1e-20 a site name no solid, unless the face also holds islands of them, or bare carbon chains.", "crowding": "A fragment's binding weakens as in DFT's layers of it, or of one with the same two or more atoms other than H, and steeply beyond the densest, which a small cell can make too sharp for a large ligand. Any other, and NH3, is raised by the layer's spreading pressure times its van der Waals footprint, and if it's volatile by at most its binding. Any attraction in DFT's layers is left out, unless single atoms gather into islands. A gas with a calculated vapour pressure counts as volatile above 1e-4 Pa, a sharp switch that can itself start or stop the growth. Only this cycle's own layers lend their curves, so another cycle on this face may crowd the same fragment differently. A molecule that may lie on top of the layer takes almost no room, so one that evaporates slowly can pile up past a layer. A metal complex's saddle is raised as its reactants are, and any other by the mean of its two sides. There are no hydrogen bonds between unlike species, so NH3 and H2O are hindered too much. In 5678 of our rev-vdW-DF2 calculations of a fragment or a saddle in a layer of another, made after this rule was chosen, the mean rise was 0.52 eV, and 0.80 eV by this rule, whose mean error was 0.50 eV (77% of the rises' mean size). 40% of those layers were of O, CO, Cl or F, and 75% on pure metals. A full layer can jam, since a step's products need their whole size in it, which can give a false lack of growth. Growth can be very sensitive to those sizes: making one residue 7% smaller cut one cycle's a hundredfold, and giving fragments that differ only in H their own sizes, in place of one, moved some onsets by over 200 K, in several functionals alike. The model also assumes that H crowds only H, that bare metal atoms crowd only each other, that a co-reactant's own O, N, halogen, Si, B, Al or Zn species crowd only each other (but for O beside a halide or oxide precursor), and that all the rest crowd each other. In DFT's layers those groups do crowd each other. The assumption stands in for a real layer's defects and for reactions on top of it, so the groups' amounts can add up to more than a real face holds. One further run has a single group. Where a layer was calculated in two cells, and its lone fragment binds more strongly in the wider one than in the narrower, that gain is left out, as is any smaller repulsion."}, "checks_against_measurements": ["This model missed our pass mark against published processes (70% of each outcome right, and temperatures within 50 K, better than guessing their median and 75% in order). So did an earlier version, whose cases guided its changes. It ran at its own doses, on flat faces, and is fitted to no case, but wasn't built blind to any. Growth counted, self-limited or not, at any temperature that the paper tried, unless one foreign solid stayed favoured. The figures are rev-vdW-DF2's. Its new cases are too few for a pass. Of 6 processes that grew the metal, it grew it in 3, but all of those are just old cases with one more dose. In 6 that grew an oxide or a nitride, it grew no metal, but nothing else either. For 7 precursors, its temperatures of decomposition were a mean 219 K from the published ones (42% of the absolute temperature; +162 K with its sign), or 120 K (23%; +40 K) if their carbon can become graphite, against 85 K for guessing their median. Many of the published ones are only upper bounds, and one is disputed. On the old cases, which are no test of the changes, it grew the metal in 19 of the 24 that did (RPBE in 4, and rev-vdW-DF2 in 2 if every adsorbate crowds every other), and wrongly in 3 of the 11 that didn't. It was off by 78 K (16%; +58 K) in 18 lowest reported temperatures of growth, against 47 K for guessing, and by 267 K (50%; +255 K) in 8 of decomposition, or 126 K (24%; +37 K) with graphite, against 86 K. Temperatures outside 50 to 650 °C count as those ends, and without graphite 9 of the 15 precursors didn't decompose below 650 °C. Most of the processes that grew the metal burn the ligands of Ru, Rh or Ir, and none confirms the model's growth from a chloride, or of a silicide or an aluminide.", "Against the tabulated enthalpies of 26 whole reactions of 12 precursors (halides, carbonyls and RuO₄), for each molecule of precursor, the mean absolute error was 1.57 eV (47% of the mean size) in rev-vdW-DF2, 1.59 (47%) in r²SCAN+rVV10, 1.94 (57%) in optB88-vdW and 1.76 (52%) in RPBE. Every one was too far uphill in every method, so the methods' spread doesn't show this error. VASP repeated three of them in all but RPBE, and was a further 0.05 to 0.36 eV uphill (2% to 13% of the error). In rev-vdW-DF2, 93 differences between them of over 0.3 eV (5.1 on average) were 15% off, and 95% had the right sign. So rev-vdW-DF2 missed our pass mark (0.5 eV and 15%). For 3 that burn two precursors' ligands, the mean absolute error was 5.53 eV (8.9% of the mean size) in rev-vdW-DF2, 4.46 (7.1%) in r²SCAN+rVV10, 5.67 (9.1%) in optB88-vdW and 4.88 (7.8%) in RPBE. So rev-vdW-DF2 missed our pass mark (the same).", "Against 15 barriers of small molecules on Ru, Rh, Ir and NiAl, derived from measurements (three are those of functionals that match molecular beams, one of them RPBE), the mean absolute error was 0.41 eV (46% of the mean size) in rev-vdW-DF2, 0.50 (55%) in r²SCAN+rVV10, 0.35 (39%) in optB88-vdW and 0.16 (18%) in RPBE. On average rev-vdW-DF2 put the 7 from the gas 0.56 eV (77%) too low, the 5 splittings on the surface 0.29 eV (31%) too low and the 3 recombinations 0.28 eV (22%) too high. In rev-vdW-DF2, 29 differences between them of over 0.2 eV (0.87 on average) were 58% off, and 86% had the right sign. So rev-vdW-DF2 missed our pass mark (0.2 eV and 25%, with differences under 50% off and 85% right in sign). RPBE met it. Trends between faces are barely tested. No measured case had a halogen, a precursor or a large ligand, or was on Mo or a silicide.", "Against 9 binding energies of H, O and small molecules on Ru, Rh and Ir, derived from measurements, the mean absolute error was 0.33 eV (29% of the mean size) in rev-vdW-DF2, 0.49 (43%) in r²SCAN+rVV10, 0.33 (29%) in optB88-vdW and 0.29 (25%) in RPBE. In rev-vdW-DF2, all of them were too strong. RPBE's error is mostly that of NH₃ and two alkanes, which it binds too weakly or not at all. In rev-vdW-DF2, 7 differences between them of over 0.2 eV (0.61 on average) were 25% off, and 100% had the right sign. So rev-vdW-DF2 missed our pass mark (0.2 eV and 25%, with differences under 50% off and 85% right in sign). Trends between faces are barely tested. No measured case had a halogen, a precursor or a large ligand, or was on Mo or a compound."], "this_network": {"fragments": 58, "steps": {"with a saddle": 90, "with no saddle on their lowest proposed path": 1, "with an estimated top": 1}, "layers": 12}, "how_steps_are_given": "Each functional's list is the reaction energy and the barrier (electronic, in eV), and log10 of the rate constant per second at 200, 300 and 400 °C. All are for the bare face, and count from reactants that lie apart, so crowding changes them. A rate is the constant times each reactant's coverage, and a landing's is for one site at its dose's pressure. The bonds and the prefactor are rev-vdW-DF2's, and the prefactor goes with the electronic barrier at 300 °C. The lists of fastest steps rank only scissions, chosen transfers and desorption, and not additions or most other reverse steps, which may be faster.", "cycle": {"simulation": "rev-vdW-DF2's at 375 °C", "outcome": "self-limited growth", "its last cycle's balance for each Rh atom, to two figures, without traces but with side reactions, which an endless supply of gas can make huge": "Rh(acac)3(g) + 98000 HCOOH(g) → Rh(s) + 25000 CO2(g) + 73000 CO(g) + 25000 H2(g) + 72000 H2O(g)", "route": "One closed route along that cycle's net flows, for one unit of Rh. Others run beside it, so its net reaction needn't be the balance.", "net": {"reaction": "Rh(acac)3(g) + 18 HCOOH(g) → Rh(s) + 33 CO(g) + 39/2 H2(g) + 9 H2O(g)", "electronic energy, and free energy at 200, 300 and 400 °C with each gas at 1 bar, in eV": {"rev-vdW-DF2": [38.67, 3.78, -2.25, -8.28], "r²SCAN+rVV10": [42.13, 7.23, 1.21, -4.82], "optB88-vdW": [36.41, -4.5, -10.54], "RPBE": [31.61, -3.29, -9.31, -15.34]}, "by_other_methods": {"about": "Enthalpy at 298 K, partly from measurement. The gases and the solid's free atoms are in each method, in Gaussians, with rev-vdW-DF2's vibrations. The atoms condense by their elements' measured enthalpies of sublimation (CRC Handbook, 2000), and a compound forms from its elements in rev-vdW-DF2. It has no spin–orbit coupling, whose lowering of a heavy atom would put deposition further downhill. No rate or simulation uses it. Against the tabulated enthalpies of 12 reductions of gaseous halides and oxides by H₂, the mean absolute error was 0.46 eV (20% of the mean size) in ωB97M-V, 0.55 (23%) in ωB97M(2) and 0.35 (15%) in CCSD(T). So ωB97M-V missed our pass mark (0.5 eV and 15%). On the 26 reactions by which the slabs' methods were checked, the mean absolute error was 0.72 eV (21% of the mean size) in ωB97M-V, 0.85 (25%) in ωB97M(2) and 0.32 (9.4%) in CCSD(T). On the 3 that burn ligands, the mean absolute error was 1.68 eV (2.7% of the mean size) in ωB97M-V, 1.68 (2.7%) in ωB97M(2) and 0.32 (2.1%) in CCSD(T) (on the 1 that gave a value). No scored case had Rh or Ir.", "enthalpy_at_25_°C_eV": {"ωB97M-V": 23.04, "ωB97M(2)": 22.26}}}, "doses": [{"dose": "Rh(acac)3", "sum": "Rh(acac)3(g) → Rh(s) + 6 CO(g) + 21/2 H2(g) + 9 C*", "steps": [{"step": "Rh(acac)3(g) → Rh(acac)3*", "rev-vdW-DF2": [-2.83, 0.0, 3.6, 3.6, 3.5], "r²SCAN+rVV10": [-3.49, 0.0, 3.6, 3.6, 3.5], "optB88-vdW": [-2.98, 0.0, 3.6, 3.6, 3.5], "RPBE": [0.02, 0.02, -4.7, -4.6, -4.5]}, {"step": "Rh(acac)3* → Rh(CH3C(O)CHC(CH2)O)(acac)2* + H*", "rev-vdW-DF2": [-1.73, 0.41, 9.2, 9.6, 9.9], "r²SCAN+rVV10": [-2.12, 0.23, 11.2, 11.3, 11.3], "optB88-vdW": [-1.65, 0.62, 7.0, 7.8, 8.3], "RPBE": [-0.1, 1.32, -0.4, 1.7, 3.2], "bonds_at_the_saddle": "C–H 1.44 Å", "log10_prefactor": 13.2}, {"step": "Rh(CH3C(O)CHC(CH2)O)(acac)2* → Rh(acac)2* + CH3C(O)CHC(CH2)O*", "rev-vdW-DF2": [-0.88, 0.84, 6.5, 8.0, 9.0], "r²SCAN+rVV10": [-0.84, 1.09, 3.7, 5.7, 7.1], "optB88-vdW": [-0.67, 0.81, 6.7, 8.2, 9.2], "RPBE": [-1.24, 0.36, 11.6, 12.2, 12.6], "bonds_at_the_saddle": "Rh–O 2.71 Å", "log10_prefactor": 15.3}, {"step": "Rh(acac)2* → Rh(acac)* + acac*", "rev-vdW-DF2": [-0.3, 0.53, 7.8, 8.8, 9.5], "r²SCAN+rVV10": [-0.34, 0.5, 8.2, 9.1, 9.8], "optB88-vdW": [-0.27, 0.45, 8.8, 9.6, 10.2], "RPBE": [-0.4, 0.63, 6.8, 8.0, 8.8], "bonds_at_the_saddle": "Rh–O 3.05 Å", "log10_prefactor": 13.5}, {"step": "Rh(acac)* → Rh(CH3C(O)CHC(CH2)O)* + H*", "rev-vdW-DF2": [-0.56, 0.42, 9.5, 10.0, 10.4], "r²SCAN+rVV10": [-0.66, 0.42, 9.6, 10.1, 10.5], "optB88-vdW": [-0.5, 0.51, 8.6, 9.3, 9.8], "RPBE": [-0.29, 0.55, 8.2, 9.0, 9.5], "bonds_at_the_saddle": "C–H 1.44 Å", "log10_prefactor": 13.8}, {"step": "Rh(CH3C(O)CHC(CH2)O)* → Rh* + CH3C(O)CHC(CH2)O*", "rev-vdW-DF2": [0.36, 1.07, 2.0, 4.0, 5.3], "r²SCAN+rVV10": [0.38, 1.02, 2.5, 4.3, 5.7], "optB88-vdW": [0.37, 1.06, 2.1, 4.0, 5.4], "RPBE": [0.27, 1.01, 2.6, 4.5, 5.8], "bonds_at_the_saddle": "Rh–O 3.00 Å", "log10_prefactor": 13.3}, {"step": "acac* → CH3C(O)CHC(CH2)O* + H*", "rev-vdW-DF2": [-0.22, 0.56, 7.7, 8.5, 9.0], "r²SCAN+rVV10": [-0.31, 0.52, 8.1, 8.8, 9.3], "optB88-vdW": [-0.15, 0.68, 6.4, 7.4, 8.2], "RPBE": [0.04, 0.82, 4.9, 6.2, 7.1], "bonds_at_the_saddle": "C–H 1.45 Å", "log10_prefactor": 13.4}, {"step": "CH3C(O)CHC(CH2)O* → CH2C(O)CHC(CH2)O* + H*", "times": "3", "rev-vdW-DF2": [-0.23, 0.53, 8.3, 9.0, 9.6], "r²SCAN+rVV10": [-0.37, 0.48, 8.8, 9.4, 9.9], "optB88-vdW": [-0.19, 0.59, 7.7, 8.5, 9.2], "RPBE": [0.18, 0.84, 5.0, 6.4, 7.3], "bonds_at_the_saddle": "C–H 1.42 Å", "log10_prefactor": 13.7}, {"step": "CH2C(O)CHC(CH2)O* → CH2C(O)CHC(CH)O* + H*", "times": "3", "rev-vdW-DF2": [-0.08, 0.58, 8.1, 9.0, 9.6], "r²SCAN+rVV10": [-0.18, 0.55, 8.4, 9.3, 9.8], "optB88-vdW": [0.03, 0.69, 6.9, 8.0, 8.8], "RPBE": [0.11, 0.78, 6.0, 7.3, 8.1], "bonds_at_the_saddle": "C–H 1.61 Å", "log10_prefactor": 14.1}, {"step": "CH2C(O)CHC(CH)O* → CH2C(O)CHC(C)O* + H*", "times": "3", "rev-vdW-DF2": [-0.25, 0.59, 8.3, 9.2, 9.8], "r²SCAN+rVV10": [-0.29, 0.62, 8.0, 9.0, 9.6], "optB88-vdW": [-0.18, 0.69, 7.2, 8.3, 9.1], "RPBE": [-0.32, 0.57, 8.6, 9.4, 10.0], "bonds_at_the_saddle": "C–H 1.46 Å", "log10_prefactor": 14.4}, {"step": "CH2C(O)CHC(C)O* → CHC(O)CHC(C)O* + H*", "times": "3", "rev-vdW-DF2": [0.17, 0.86, 5.3, 6.6, 7.6], "r²SCAN+rVV10": [0.09, 0.85, 5.4, 6.7, 7.7], "optB88-vdW": [0.29, 0.99, 4.0, 5.6, 6.7], "RPBE": [0.39, 1.09, 2.9, 4.7, 6.0], "bonds_at_the_saddle": "C–H 1.61 Å", "log10_prefactor": 14.2}, {"step": "CHC(O)CHC(C)O* → CC(O)CHC(C)O* + H*", "times": "3", "rev-vdW-DF2": [-0.59, 0.54, 9.0, 9.8, 10.4], "r²SCAN+rVV10": [-0.66, 0.52, 9.1, 9.9, 10.4], "optB88-vdW": [-0.49, 0.62, 8.1, 9.0, 9.7], "RPBE": [-0.63, 0.51, 9.3, 10.0, 10.6], "bonds_at_the_saddle": "C–H 1.53 Å", "log10_prefactor": 14.5}, {"step": "CC(O)CHC(C)O* → CHC(C)O* + CCO*", "times": "3", "rev-vdW-DF2": [0.15, 1.38, 0.2, 2.7, 4.5], "r²SCAN+rVV10": [0.2, 1.6, -2.2, 0.8, 2.8], "optB88-vdW": [0.11, 1.29, 1.1, 3.5, 5.1], "RPBE": [-0.28, 1.0, 4.3, 6.1, 7.3], "bonds_at_the_saddle": "C–C 1.95 Å", "log10_prefactor": 14.8}, {"step": "CHC(C)O* → CCO* + CH*", "times": "3", "rev-vdW-DF2": [-0.44, 0.91, 4.3, 5.9, 7.1], "r²SCAN+rVV10": [-0.55, 0.96, 3.8, 5.5, 6.7], "optB88-vdW": [-0.31, 1.03, 3.0, 4.9, 6.2], "RPBE": [-0.28, 1.11, 2.2, 4.2, 5.6], "bonds_at_the_saddle": "C–C 1.88 Å", "log10_prefactor": 13.9}, {"step": "CCO* → CO* + C*", "times": "6", "rev-vdW-DF2": [-0.96, 0.45, 8.7, 9.5, 10.1], "r²SCAN+rVV10": [-1.08, 0.47, 8.5, 9.4, 10.0], "optB88-vdW": [-0.93, 0.45, 8.7, 9.5, 10.1], "RPBE": [-1.0, 0.44, 8.8, 9.6, 10.2], "bonds_at_the_saddle": "C–C 1.90 Å", "log10_prefactor": 13.5}, {"step": "CO* → CO(g)", "times": "6", "rev-vdW-DF2": [2.17, 2.17, -6.7, -2.8, -0.1], "r²SCAN+rVV10": [2.37, 2.37, -8.8, -4.5, -1.6], "optB88-vdW": [2.11, 2.11, -6.1, -2.3, 0.3], "RPBE": [1.76, 1.76, -2.3, 0.9, 3.0], "log10_prefactor": 16.3}, {"step": "CH* → C* + H*", "times": "3", "rev-vdW-DF2": [-0.16, 0.72, 6.8, 7.9, 8.7], "r²SCAN+rVV10": [-0.24, 0.72, 6.8, 7.9, 8.7], "optB88-vdW": [-0.09, 0.81, 5.8, 7.1, 8.0], "RPBE": [-0.11, 0.77, 6.2, 7.5, 8.3], "bonds_at_the_saddle": "C–H 1.37 Å", "log10_prefactor": 14.2}, {"step": "2 H* → H2*, with no saddle by assumption", "times": "21/2", "note": "Many starts of H2* fell apart as they relaxed on the learned potential PET-MAD, so the simulation lets it split and rejoin with no saddle, beside any path that has one. DFT didn't test that.", "reaction_energy_eV": {"rev-vdW-DF2": 0.54, "r²SCAN+rVV10": 0.6, "optB88-vdW": 0.52, "RPBE": 0.48}}, {"step": "H2* → H2(g)", "times": "21/2", "rev-vdW-DF2": [0.59, 0.59, 8.3, 9.3, 10.0], "r²SCAN+rVV10": [0.75, 0.75, 6.5, 7.8, 8.7], "optB88-vdW": [0.52, 0.52, 9.0, 9.8, 10.4], "RPBE": [0.38, 0.38, 10.5, 11.1, 11.5], "log10_prefactor": 14.4}, {"step": "Rh* → Rh(s)", "reaction_energy_eV": {"rev-vdW-DF2": -0.4, "r²SCAN+rVV10": -0.39, "optB88-vdW": -0.38, "RPBE": -0.34}}]}, {"dose": "HCOOH", "sum": "18 HCOOH(g) + 9 C* → 27 CO(g) + 9 H2(g) + 9 H2O(g)", "steps": [{"step": "HCOOH(g) → HCOOH*", "times": "18", "rev-vdW-DF2": [-1.0, 0.0, 5.1, 5.0, 5.0], "r²SCAN+rVV10": [-1.19, 0.0, 5.1, 5.0, 5.0], "optB88-vdW": [-1.03, 0.0, 5.1, 5.0, 5.0], "RPBE": [-0.38, 0.0, 5.1, 4.9, 4.6]}, {"step": "HCOOH* → COOH* + H*", "times": "18", "rev-vdW-DF2": [-0.56, 0.16, 11.6, 11.7, 11.8], "r²SCAN+rVV10": [-0.69, 0.08, 12.4, 12.3, 12.3], "optB88-vdW": [-0.51, 0.23, 10.8, 11.0, 11.2], "RPBE": [-0.49, 0.25, 10.6, 10.9, 11.1], "bonds_at_the_saddle": "C–H 1.37 Å", "log10_prefactor": 13.1}, {"step": "COOH* → CO* + OH*", "times": "18", "rev-vdW-DF2": [-0.97, 0.51, 8.6, 9.5, 10.2], "r²SCAN+rVV10": [-1.05, 0.56, 8.1, 9.1, 9.8], "optB88-vdW": [-0.99, 0.46, 9.1, 9.9, 10.5], "RPBE": [-0.92, 0.47, 9.0, 9.9, 10.4], "bonds_at_the_saddle": "C–O 1.74 Å", "log10_prefactor": 14.0}, {"step": "2 OH* → H2O* + O*", "times": "9", "rev-vdW-DF2": [0.6, 0.68, 6.3, 7.4, 8.1], "r²SCAN+rVV10": [0.72, 0.75, 5.6, 6.7, 7.6], "optB88-vdW": [0.62, 0.68, 6.3, 7.3, 8.1], "RPBE": [0.54, 0.8, 5.0, 6.3, 7.2], "bonds_at_the_saddle": "O–H 1.30 Å, H–O 1.16 Å", "log10_prefactor": 13.3}, {"step": "H2O* → H2O(g)", "times": "9", "rev-vdW-DF2": [0.65, 0.65, 8.3, 9.4, 10.0], "r²SCAN+rVV10": [0.8, 0.8, 6.8, 8.1, 8.9], "optB88-vdW": [0.65, 0.65, 8.3, 9.3, 10.0], "RPBE": [0.23, 0.23, 12.8, 13.0, 13.1], "log10_prefactor": 15.1}, {"step": "C* + O* → CO*", "times": "9", "rev-vdW-DF2": [-0.45, 1.25, -0.7, 1.6, 3.3], "r²SCAN+rVV10": [-0.34, 1.33, -1.5, 1.0, 2.7], "optB88-vdW": [-0.59, 1.19, 0.0, 2.2, 3.7], "RPBE": [-0.75, 1.32, -1.4, 1.0, 2.8], "bonds_at_the_saddle": "C–O 2.04 Å", "log10_prefactor": 12.7}, {"step": "CO* → CO(g)", "times": "27", "values": "as above"}, {"step": "2 H* → H2*, with no saddle by assumption", "times": "9", "values": "as above"}, {"step": "H2* → H2(g)", "times": "9", "values": "as above"}]}]}, "competing_reactions": {"fastest_steps_of_each_reactant_and_ligand": {"Rh(acac)3*": [{"step": "Rh(acac)3* → Rh(CH3C(O)CHC(CH2)O)(acac)2* + H*", "values": "as above"}, {"step": "Rh(acac)3* → Rh(acac)2* + acac*", "note": "Its top is the highest of several saddles.", "rev-vdW-DF2": [-2.4, 1.03, 2.1, 3.8, 5.0], "r²SCAN+rVV10": [-2.65, 0.88, 3.7, 5.1, 6.2], "optB88-vdW": [-2.17, 1.08, 1.5, 3.4, 4.7], "RPBE": [-1.37, 2.02, -8.5, -5.0, -2.4], "log10_prefactor": 12.8}, {"step": "Rh(acac)3* + H* → Rh(acac)2* + Hacac*", "note": "Its top is the highest of several saddles.", "rev-vdW-DF2": [-2.14, -2.1, 0.5, 2.4], "r²SCAN+rVV10": [-2.31, 1.63, -3.2, -0.4, 1.6], "optB88-vdW": [-1.9, 1.59, -2.8, 0.0, 1.9], "RPBE": [-1.15, 2.12, -8.5, -4.8, -2.1], "log10_prefactor": 13.9}, {"step": "Rh(acac)3* → Rh(acac)3(g)", "rev-vdW-DF2": [2.83, 2.83, -9.1, -3.9, -0.2], "r²SCAN+rVV10": [3.49, 3.49, -16.1, -9.7, -5.2], "optB88-vdW": [2.98, 2.98, -10.8, -5.2, -1.4], "RPBE": [-0.02, 0.0, 13.0, 13.1, 13.1], "log10_prefactor": 21.0}], "HCOOH*": [{"step": "HCOOH* → COOH* + H*", "values": "as above"}, {"step": "HCOOH* → HCOO* + H*", "rev-vdW-DF2": [-0.83, 0.37, 10.5, 10.9, 11.1], "r²SCAN+rVV10": [-0.97, 0.32, 11.0, 11.3, 11.5], "optB88-vdW": [-0.83, 0.38, 10.4, 10.8, 11.1], "RPBE": [-0.75, 0.57, 8.4, 9.1, 9.7], "bonds_at_the_saddle": "O–H 1.40 Å", "log10_prefactor": 14.1}, {"step": "acac* + HCOOH* → Hacac* + HCOO*", "rev-vdW-DF2": [-0.58, 0.13, 9.9, 10.1, 10.3], "r²SCAN+rVV10": [-0.63, 0.1, 10.2, 10.4, 10.5], "optB88-vdW": [-0.56, 0.12, 10.0, 10.2, 10.4], "RPBE": [-0.53, 0.31, 8.0, 8.5, 8.9], "bonds_at_the_saddle": "O–H 1.51 Å, O–H 1.05 Å", "log10_prefactor": 11.3}, {"step": "HCOOH* → HCOOH(g)", "rev-vdW-DF2": [1.0, 1.0, 6.0, 7.8, 8.9], "r²SCAN+rVV10": [1.19, 1.19, 3.9, 6.0, 7.5], "optB88-vdW": [1.03, 1.03, 5.7, 7.5, 8.7], "RPBE": [0.38, 0.38, 12.6, 13.1, 13.1], "log10_prefactor": 16.5}], "acac*": [{"step": "acac* + HCOOH* → Hacac* + HCOO*", "values": "as above"}, {"step": "acac* → CH3C(O)CHC(CH2)O* + H*", "values": "as above"}]}, "the_precursor_alone": {"about": "One dose and purge of the precursor on the clean face at 400 °C, in rev-vdW-DF2's simulation.", "gases_given_off_less_taken_up_per_nm2": {"H2(g)": 9.9, "CO(g)": 5.7, "Rh(acac)3(g)": -0.94}, "left_on_each_nm2": {"C*": 4.1, "C2*": 2.2}, "one_of_its_routes": "Rh(acac)3(g) → Rh(s) + 6 CO(g) + 21/2 H2(g) + 9 C*", "steps": [{"step": "Rh(acac)3(g) → Rh(acac)3*", "values": "as above"}, {"step": "Rh(acac)3* → Rh(CH3C(O)CHC(CH2)O)(acac)2* + H*", "values": "as above"}, {"step": "Rh(CH3C(O)CHC(CH2)O)(acac)2* → Rh(acac)2* + CH3C(O)CHC(CH2)O*", "values": "as above"}, {"step": "Rh(acac)2* → Rh(acac)* + acac*", "values": "as above"}, {"step": "Rh(acac)* → Rh(CH3C(O)CHC(CH2)O)* + H*", "values": "as above"}, {"step": "Rh(CH3C(O)CHC(CH2)O)* → Rh* + CH3C(O)CHC(CH2)O*", "values": "as above"}, {"step": "acac* → CH3C(O)CHC(CH2)O* + H*", "values": "as above"}, {"step": "CH3C(O)CHC(CH2)O* → CH2C(O)CHC(CH2)O* + H*", "times": "3", "values": "as above"}, {"step": "CH2C(O)CHC(CH2)O* → CH2C(O)CHC(CH)O* + H*", "times": "3", "values": "as above"}, {"step": "CH2C(O)CHC(CH)O* → CH2C(O)CHC(C)O* + H*", "times": "3", "values": "as above"}, {"step": "CH2C(O)CHC(C)O* → CHC(O)CHC(C)O* + H*", "times": "3", "values": "as above"}, {"step": "CHC(O)CHC(C)O* → CC(O)CHC(C)O* + H*", "times": "3", "values": "as above"}, {"step": "CC(O)CHC(C)O* → CHC(C)O* + CCO*", "times": "3", "values": "as above"}, {"step": "CHC(C)O* → CCO* + CH*", "times": "3", "values": "as above"}, {"step": "CCO* → CO* + C*", "times": "6", "values": "as above"}, {"step": "CO* → CO(g)", "times": "6", "values": "as above"}, {"step": "CH* → C* + H*", "times": "3", "values": "as above"}, {"step": "2 H* → H2*, with no saddle by assumption", "times": "21/2", "values": "as above"}, {"step": "H2* → H2(g)", "times": "21/2", "values": "as above"}, {"step": "Rh* → Rh(s)", "values": "as above"}]}, "by_thermodynamics": {"about": "Each reactant's most favourable overall reaction by itself or with the film, whatever its rate, among the calculated solids and this network's gases, by rev-vdW-DF2's free energy at 300 °C.", "Rh(acac)3": {"reaction": "Rh(acac)3(g) → Rh(s) + 27/4 C(s) + 3 CO2(g) + 21/4 CH4(g)", "electronic energy, and free energy at 200, 300 and 400 °C with each gas at 1 bar, in eV": {"rev-vdW-DF2": [-4.12, -9.22, -10.18, -11.11], "r²SCAN+rVV10": [-3.84, -8.94, -9.89, -10.83], "optB88-vdW": [-4.01, -9.11, -10.07, -11.0], "RPBE": [-4.95, -10.05, -11.01, -11.94]}, "agreement": "The functionals agree on the sign at 300 °C, where they differ by up to 1.12 eV, or 11% of its mean size."}, "HCOOH": {"reaction": "HCOOH(g) → 3/4 CO2(g) + 1/4 CH4(g) + 1/2 H2O(g)", "electronic energy, and free energy at 200, 300 and 400 °C with each gas at 1 bar, in eV": {"rev-vdW-DF2": [-0.48, -0.78, -0.84, -0.9], "r²SCAN+rVV10": [-0.51, -0.81, -0.87, -0.93], "optB88-vdW": [-0.5, -0.8, -0.86, -0.92], "RPBE": [-0.62, -0.92, -0.98, -1.04]}, "agreement": "The functionals agree on the sign at 300 °C, where they differ by up to 0.14 eV, or 16% of its mean size."}}, "decomposition_in_the_gas": {"method": "Single points in Gaussian bases in our DFT code, on PBE0-D3(BJ) structures, for the single steps that a search with the learned potential OrbMol-v2 found likeliest. Saddles have transition-state theory's rates, and bonds that break without one a ceiling, from rejoining at every collision. The rates are for 10 Pa of the vapour in 100 Pa of N2, and are forward ones alone, so less is lost where the products rejoin. Surfaces, chains and routes of several steps aren't counted, and can be far faster. Against 5 measured rates of silanes' and aluminium alkyls' eliminations at high pressure, the rates were off by a mean factor of 18.1 in ωB97M-V, 19.8 in PBE0-D3(BJ) and 86.0 in r²SCAN-D4. As free-energy barriers, in ωB97M-V, 8 differences between them of over 0.2 eV (0.68 on average) were 29% off, and 100% had the right sign. So ωB97M-V missed our pass mark (tenfold, with differences under 50% off and 85% right in sign). No transition metal's rate was checked, nor the slowing at low pressure. These rates aren't in the simulation.", "Rh(acac)3": {"fastest_at_400_°C": "Rh(acac)3 → Rh(acac)2 + acac", "log10 of a ceiling on the calculated channels' forward rate per second at 200, 300 and 400 °C": {"ωB97M-V": [-8.3, -3.0, 0.8], "PBE0-D3(BJ)": [-8.3, -2.9, 0.8], "r²SCAN-D4": [-11.1, -5.8, -1.7], "ωB97M(2)": [-11.8, -5.9, -1.7]}}, "HCOOH": {"fastest_at_400_°C": "HCOOH → H2O + CO", "log10 of the calculated channels' forward rate per second at 200, 300 and 400 °C": {"ωB97M-V": [-18.4, -13.1, -9.4], "PBE0-D3(BJ)": [-18.0, -12.8, -9.1], "r²SCAN-D4": [-16.7, -11.7, -8.2], "ωB97M(2)": [-18.3, -13.0, -9.3], "CCSD(T)": [-18.4, -13.1, -9.3]}}}}, "simulated_growth": {"about": "Simulated every 25 °C. Growth is the metal's atoms a nm² in the last cycle, and counts from 0.15. It's unlimited, as in chemical vapour deposition, if it's over 30 or if a dose of the precursor by itself still deposits over a quarter as much after 200 to 1,900 s of it, on the shared steps, which lack any traps or routes that this cycle's add. That deposit may then still be changing, by tenfold or more. What one reactant deposits otherwise is named at about that share, and etching is a net loss of the metal. Such rates assume an endless supply of gas. Self-limited growth needn't be saturated, since the cycle may clear the residues that stop a reactant by itself. A window is where growth is self-limited, the metal's share of the deposit is within 9 at.% of the film's, the precursor doesn't go on depositing with its residues, and no foreign solid is named. One is named only if it's favoured at the end of every dose (in unlimited growth, of the precursor's), among the elements and the incomplete set of compounds, nearly all binary, that were calculated. The face also has to hold over one atom a nm² of each of its foreign elements, even if only in whole ligands, so a solid may be favoured within a window too. Of several, the one that gains most for each of its atoms is named, though another may be more stable. Wherever growth passed those tests as self-limited, up to five cycles were also run with the precursor's dose 100 times as long, and likewise with that of any co-reactant with Al or Zn. The precursor's part of a deposit is its metal, and that co-reactant's is all the rest. Unless that part was then under 4.5 atoms a nm², or under 7.5 times the usual growth, whole runs followed with the dose 10 and 100 times as long, and one that swings gives its mean. A rise from one length to the next is steep if each usual dose's length adds over 0.15 atoms a nm², and over a quarter of the usual growth. Growth doesn't count as self-limited where that part passes 45 atoms a nm² (80 for the precursor on a metal, with a co-reactant of Si or B, or with one of Al or Zn where the precursor alone deposits under 0.15) with or after a steep rise, even if it then levels off. Where the hundredfold dose gave under 45, but over 13.5 and over 22.5 times the usual growth, a dose 1,000 times as long was run too, which counts only if its own rise is steep. All those runs start from the clean face, which a longer dose can poison sooner, so a rise can be missed. The amounts are given up to 400 °C, and not for the further runs. All four functionals put every checked deposition from a halide, a carbonyl or RuO4 too far uphill, by about half of its enthalpy's mean size, so a lack of growth, or etching, may be false even where they agree.", "doubt": "In the model all sites are alike, and each fragment and top has the best place that was found, so on this face every site can act as the step's edge, and the terraces have no paths of their own. The precursor's carbon has no sink in the model's main runs, so any that stays shuts the face, and limits the growth by assumption. A lack of deposition by the precursor alone, or a window's upper end, is therefore no sign that it's stable. In the other limit, if its carbon can also become graphite with no barrier, which may be too easy, the precursor alone first goes on depositing at 200 °C in rev-vdW-DF2. Only bare C atoms and chains become graphite, so any other fragments can jam the face, and delay that by over 100 K.", "rev-vdW-DF2": {"outcomes": {"50 to 200 °C": "no growth of Rh, with solid C favoured", "225 to 300 °C": "self-limited growth, with solid C favoured", "325 to 650 °C": "self-limited growth"}, "°C": [100, 150, 200, 250, 300, 350, 400], "Rh in a cycle": [0, 0, 0.11, 0.66, 1.0, 0.96, 0.91], "Rh from the precursor alone, with no sink for its carbon": [0, 0, 0, 0, 0, 0, 0], "Rh from the precursor alone, if its residues can form solids, and its carbon graphite, with no barrier": [0, 0.0054, 0.21, 2.3, 20, 140, 690], "C left in broken ligands by its first dose": [12, 12, 9.3, 9.0, 9.2, 8.9, 8.5], "at_200_°C_where_the_cycles_give_no_growth": {"left_on_each_nm2": {"CO*": 8.6, "O*": 1.4}, "most_limiting_step": "CO* → CO(g), in the dose and purge of HCOOH. Its barrier on the bare face is 2.17 eV. Made ten times faster both ways, it raises the growth a few cycles later from 0.11 to 0.42, the most of 28 tried that pile up no residue. Over the last 20 of 200 more cycles the mean growth is 0.37 with that haste, and 0.11 without."}}, "r²SCAN+rVV10": {"outcomes": {"50 to 225 °C": "no growth of Rh, with solid C favoured", "250 to 325 °C": "self-limited growth, with solid C favoured", "350 to 650 °C": "self-limited growth"}, "°C": [100, 150, 200, 250, 300, 350, 400], "Rh in a cycle": [0, 0, 0, 0.21, 0.97, 1.0, 0.92], "Rh from the precursor alone, with no sink for its carbon": [0, 0, 0, 0, 0, 0, 0], "Rh from the precursor alone, if its residues can form solids, and its carbon graphite, with no barrier": [0, 0, 0.02, 0.38, 6.3, 69, 460], "C left in broken ligands by its first dose": [13, 13, 11, 9.3, 9.4, 9.5, 9.5], "at_225_°C_where_the_cycles_give_no_growth": {"left_on_each_nm2": {"CO*": 8.9, "O*": 0.46, "H*": 0.1}, "most_limiting_step": "CO* → CO(g), in the dose and purge of HCOOH. Its barrier on the bare face is 2.37 eV. Made ten times faster both ways, it raises the growth a few cycles later from 0.069 to 0.24, the most of 25 tried that pile up no residue. Over the last 20 of 200 more cycles the mean growth is 0.24 with that haste, and 0.069 without."}}, "optB88-vdW": {"outcomes": {"50 to 200 °C": "no growth of Rh, with solid C favoured", "225 to 300 °C": "self-limited growth, with solid C favoured", "325 to 650 °C": "self-limited growth"}, "°C": [100, 150, 200, 250, 300, 350, 400], "Rh in a cycle": [0, 0, 0.15, 0.73, 0.99, 0.97, 0.92], "Rh from the precursor alone, with no sink for its carbon": [0, 0, 0, 0, 0, 0, 0], "Rh from the precursor alone, if its residues can form solids, and its carbon graphite, with no barrier": [0, 0.016, 0.3, 3.2, 31, 210, 1100], "C left in broken ligands by its first dose": [13, 12, 9.1, 9.0, 9.1, 8.8, 8.3], "at_200_°C_where_the_cycles_give_no_growth": {"left_on_each_nm2": {"CO*": 8.0, "O*": 1.7}, "most_limiting_step": "CO* → CO(g), in the dose and purge of HCOOH. Its barrier on the bare face is 2.11 eV. Made ten times faster both ways, it raises the growth a few cycles later from 0.15 to 0.56, the most of 27 tried that pile up no residue. Over the last 20 of 200 more cycles the mean growth is 0.42 with that haste, and 0.15 without."}}, "RPBE": {"outcomes": {"50 to 650 °C": "no growth of Rh"}, "°C": [100, 150, 200, 250, 300, 350, 400], "Rh in a cycle": [0, 0, 0, 0, 0, 0, 0], "Rh from the precursor alone, with no sink for its carbon": [0, 0, 0, 0, 0, 0, 0], "Rh from the precursor alone, if its residues can form solids, and its carbon graphite, with no barrier": [0, 0, 0, 0, 0, 0, 0], "C left in broken ligands by its first dose": [0, 0, 0, 0, 0, 0, 0], "at_400_°C_where_the_cycles_give_no_growth": {"left_on_each_nm2": {"O*": 4.7, "Rh*": 0.079}}}, "rev-vdW-DF2, if every adsorbate crowds every other": {"50 to 200 °C": "no growth of Rh, with solid C favoured", "225 to 275 °C": "self-limited growth, with solid C favoured", "300 to 650 °C": "self-limited growth"}}, "one_simulated_cycle": {"about": "Cycle 3 of rev-vdW-DF2's simulation at 375 °C, on each nm². Only the largest amounts are given.", "doses": [{"dose": "Rh(acac)3", "gases_given_off_less_taken_up": {"H2(g)": 9.8, "CO(g)": 6.1, "Rh(acac)3(g)": -0.93}, "left_after_its_purge": {"C*": 4.2, "C2*": 2.2}}, {"dose": "HCOOH", "gases_given_off_less_taken_up": {"HCOOH(g)": -91000, "CO(g)": 67000, "H2O(g)": 67000, "H2(g)": 23000, "CO2(g)": 23000}, "left_after_its_purge": {"CO*": 0.54, "C*": 0.35}}]}, "simulated_window_up_to_400_°C": {"rev-vdW-DF2": "325 to 400 °C", "r²SCAN+rVV10": "350 to 400 °C", "optB88-vdW": "325 to 400 °C", "RPBE": "none", "agreement": "The functionals disagree on whether there is one.", "rev-vdW-DF2, if every adsorbate crowds every other": "300 to 400 °C", "what the precursor's own deposition leaves of each window if its carbon can also become graphite with no barrier": {"rev-vdW-DF2": "none", "r²SCAN+rVV10": "none", "optB88-vdW": "none"}, "caveat": "Within rev-vdW-DF2's window, a long dose of the precursor by itself favours solid C. It might go on decomposing on that solid, which the model can't show, so a real window may end far lower.", "solids_within_a_cycle": "At 375 °C rev-vdW-DF2 favours solid C after Rh(acac)3, by 0.67 eV an atom. The model keeps such atoms on top, for another dose to remove, so a real film may be less pure, or that solid.", "self-limited growth, without the window's other conditions": {"rev-vdW-DF2": "225 to 400 °C", "r²SCAN+rVV10": "250 to 400 °C", "optB88-vdW": "225 to 400 °C", "RPBE": "none"}}}